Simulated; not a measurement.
{"formula": "Nb3Ru", "space_group": "P4/mmm", "property": "relaxed structure and formation energy", "method": {"name": "r²SCAN", "program": "dft", "known_error": "On alloys and other crystals with few anions or none in our tests, it missed measured formation enthalpies by 0.05 eV per atom and volumes by 1.5% on average. Its competing phases and elements may have used one too. Put on one zero, their energies agreed within 0.13 meV per atom in nine of ten, but about one magnetic run in fifty ended in another state."}, "notes": ["A learned potential took the relaxation's first steps, and DFT finished it. No distortion of lower symmetry was looked for, except any that an order of spins or orbitals brings, so the crystal may be unstable against one.", "The hull is built from a list of measured and predicted phases of these elements, in the same method. Most of those were relaxed by a learned potential and then loosely by DFT, which in a few left the potential's cell as it was.", "In our tests the cohesive energies of 22 transition metals missed by 0.4 eV per atom on average, and a compound carries its elements' errors in proportion.", "The states at the Fermi level are averaged over about 0.1 eV.", "A label such as Nb1 counts that element's sites, in the structure's order.", "The formation energy is relative to bcc Nb and hcp Ru."], "structure": {"cell": {"a": 4.558, "c": 3.216}, "sites": [["Nb", "1a", 0, 0, 0], ["Nb", "2e", 0, 0.5, 0.5], ["Ru", "1c", 0.5, 0.5, 0]], "relaxed_in": "r²SCAN", "before_relaxation": {"source": "a calculated one from the Open Quantum Materials Database", "space_group": "P4/mmm", "cell": {"a": 4.581, "c": 3.231}, "sites": [["Nb", "1a", 0, 0, 0], ["Nb", "2e", 0, 0.5, 0.5], ["Ru", "1c", 0.5, 0.5, 0]]}}, "values": {"formation_energy_eV_per_atom": -0.247, "energy_above_hull_meV_per_atom": 0, "cohesive_energy_eV_per_atom": 6.65, "band_gap_eV": 0.0, "states_at_fermi_level_per_eV_per_atom": 0.47, "unenhanced_sommerfeld_coefficient_mJ_per_K2_per_mol_of_atoms": 1.11, "density_g_per_cm3": 9.44, "volume_Å3_per_atom": 16.71, "magnetic_order": "none", "dimensions_of_bonding": 3, "is_polar": false, "nearest_neighbours_Å": {"Nb–Nb": 2.79, "Nb–Ru": 2.79}, "neighbours": {"Nb1": "10 Nb (8 at 2.79 and 2 at 3.22 Å) and 4 Ru at 3.22 Å", "Nb2": "10 Nb (4 at 2.79 and 6 at 3.22 Å) and 4 Ru at 2.79 Å", "Ru": "12 Nb (8 at 2.79 and 4 at 3.22 Å) and 2 Ru at 3.22 Å"}, "lowest_mixture_of_other_formulas": [{"formula": "Nb2Ru", "space_group": "P-3m1", "share_of_atoms": 0.5, "formation_energy_eV_per_atom": -0.275, "structure_is_from": "OQMD"}, {"formula": "Nb5Ru", "space_group": "Cmmm", "share_of_atoms": 0.5, "formation_energy_eV_per_atom": -0.174, "structure_is_from": "OQMD"}], "energy_above_that_mixture_meV_per_atom": -23}, "notes_on_the_results": {"notes": ["Another structure of this formula, one built by analogy with a form of Nb₃Os, in space group Pm-3n, lies 9 meV per atom above the crystal.", "The relaxed crystal is itself among the listed phases, one from OQMD.", "No lower state came from starting with parallel or opposed spins."]}, "run_times": {"relaxation_and_ground_state": ["The learned potential PET-MAD, first guess at the structure, which DFT may not use (4 atoms): 11 s on 4 vCPUs (Intel Xeon).", "r²SCAN single point, 10 runs: from 4 s (4 atoms, 448 k-points, spin-polarised, light settings) to 18 s (8 atoms, 256 k-points, spin-polarised, light settings) on 4 vCPUs, summing to 94 s.", "r²SCAN relaxation (4 atoms, 512 k-points, 4 steps): 8 s on 4 vCPUs (Intel Xeon).", "r²SCAN relaxation (4 atoms, 3,146 k-points, 5 steps): 10 s on 16 vCPUs (AMD EPYC).", "r²SCAN single point with band energies (4 atoms, 648 k-points, bands at 273 k-points): 10 s on 4 vCPUs (AMD EPYC).", "Together these used 11 vCPU-minutes."]}}